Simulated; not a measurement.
{"formula": "Fe2CoSn", "space_group": "F-43m", "property": "Mössbauer parameters", "of": {"nucleus": "119Sn"}, "method": {"name": "r²SCAN", "program": "dft", "known_error": "In our tests its isomer shifts missed 27 measured ones by 0.12 mm/s on average, and its splittings were typically a quarter off, and too large for tin(II)."}, "notes": ["The parameters are for atoms at rest. Velocities are for the γ ray of 23.87 keV.", "The hyperfine field rests on the calculated magnetic order, leaves out its orbital and dipolar parts, and isn't given as a value. At Sb in Pd₂MnSb it was 15% too large (Phys. Rev. C 13, OSTI 7362589).", "The isomer shift is against CaSnO₃ or SnO₂, from the density at the nucleus by a straight line that is fitted to the measured shifts of 27 sites. How well it ranks similar crystals hasn't been tested.", "The values leave out spin–orbit coupling.", "The remaining notes are on the crystal's structure and ground state.", "r²SCAN puts the magnetic metals Cr, Fe and Co too low in energy beside many of their compounds, so one that has been made can seem unstable, most of all where that element is among its competing phases. r²SCAN puts grey tin, the reference for Sn, about 0.1 eV per atom too far below white tin, the metal (against the real difference in Mehl et al., arXiv:2010.07168). So a metal's formation energy can be about 0.1 eV too high for each Sn atom, as our fit to measured intermetallics also finds, with a wide scatter. That changes its energy above the hull only where elemental Sn is a competing phase.", "r²SCAN can give a metal moments that are too large, or that the real one lacks, and can choose the wrong order."], "structure": {"cell": {"a": 5.972}, "sites": [["Fe", "4a", 0, 0, 0], ["Fe", "4c", 0.25, 0.25, 0.25], ["Co", "4b", 0.5, 0.5, 0.5], ["Sn", "4d", 0.75, 0.75, 0.75]], "relaxed_in": "r²SCAN", "starting_structure": "a calculated one from the Open Quantum Materials Database"}, "values": {"sites": {"Sn": {"isomer_shift_mm_per_s": 1.27, "quadrupole_splitting_mm_per_s": 0, "contact_hyperfine_field_T": null}}}, "ground_state": {"method": "r²SCAN", "program": "dft", "energy_above_hull_meV_per_atom": 194, "magnetic_order": "ferromagnetic"}, "notes_on_the_results": {"notes": ["At Sn the calculation gives a contact hyperfine field of +21.3 T, counted as positive along the crystal's net spin moment.", "By Löwdin's projections, Sn's valence shell holds 1.40 s and 3.39 p electrons. These counts move charge from anions to cations, so they compare only between sites with like neighbours, and to about 0.03 electron. In a few test crystals an s electron was worth about +3.6 mm/s of shift, and a p electron −0.4."]}, "run_times": {"this_property": ["r²SCAN single point with electric field gradients (4 atoms, 27×27×27 k-mesh, spin-polarised): 58 s on 16 vCPUs (AMD EPYC).", "r²SCAN single point with electric field gradients (4 atoms, 19×19×19 k-mesh, spin-polarised): 47 s on 4 vCPUs (AMD EPYC).", "r²SCAN single point (4 atoms, 16×16×16 k-mesh, spin-polarised): 32 s on 4 vCPUs (AMD EPYC).", "Together these used 21 vCPU-minutes."]}}